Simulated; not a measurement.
{"formula": "Cu5Au5In2", "space_group": "C2/m", "property": "electric field gradients and quadrupole couplings", "method": {"name": "r²SCAN", "program": "dft", "known_error": "These runs use's own PAW data, which differ from the ground state's."}, "notes": ["The gradients are for atoms at rest. Vzz is the tensor's principal value of largest size. A coupling is the size of eQVzz/h, for the isotope's tabulated quadrupole moment Q (Stone, IAEA, INDC(NDS)-0833, 2021). A site's number counts its element's sites in the structure's order.", "Spin–orbit coupling is left out, which can move the gradients at and beside Au and In. In our tests it moved some heavy elements' by next to nothing, and Bi's in Bi₂Se₃ by over half."], "caution": "Some of these results are doubtful; see the notes after them.", "structure": {"cell": {"a": 12.577, "b": 3.612, "c": 9.418, "beta": 118.02}, "sites": [["Cu", "2a", 0, 0, 0], ["Cu", "4i", 0.1773, 0, 0.5054], ["Cu", "4i", 0.2506, 0, 0.2807], ["Au", "2d", 0, 0.5, 0.5], ["Au", "4i", 0.3364, 0, 0.974], ["Au", "4i", 0.4112, 0, 0.7371], ["In", "4i", 0.0936, 0, 0.7591]], "relaxed_in": "r²SCAN", "starting_structure": "a calculated one from the Alexandria database"}, "values": {"sites": {"Cu1": {"Vzz_1e21_V_per_m2": 1.91, "asymmetry": 0.09, "isotope": "63Cu", "quadrupole_coupling_size_MHz": 10.2, "highest_NQR_line_MHz": 5.08}, "Cu2": {"Vzz_1e21_V_per_m2": 0.97, "asymmetry": 0.21, "isotope": "63Cu", "quadrupole_coupling_size_MHz": 5.14, "highest_NQR_line_MHz": 2.59}, "Cu3": {"Vzz_1e21_V_per_m2": -1.28, "asymmetry": 0.96, "isotope": "63Cu", "quadrupole_coupling_size_MHz": 6.81, "highest_NQR_line_MHz": 3.89}, "Au1": {"Vzz_1e21_V_per_m2": 13.5, "asymmetry": 0.72, "Vzz_axis": "along b", "isotope": "197Au", "quadrupole_coupling_size_MHz": 179, "highest_NQR_line_MHz": 96.9}, "Au2": {"Vzz_1e21_V_per_m2": 5.85, "asymmetry": 0.63, "Vzz_axis": "along b", "isotope": "197Au", "quadrupole_coupling_size_MHz": 77.3, "highest_NQR_line_MHz": 41.1}, "Au3": {"Vzz_1e21_V_per_m2": 8.6, "asymmetry": 0.65, "Vzz_axis": "along b", "isotope": "197Au", "quadrupole_coupling_size_MHz": 114, "highest_NQR_line_MHz": 60.7}, "In": {"Vzz_1e21_V_per_m2": 3.78, "asymmetry": 0.35, "isotope": "115In", "quadrupole_coupling_size_MHz": 70.5, "highest_NQR_line_MHz": 11.6}}}, "ground_state": {"method": "r²SCAN", "program": "dft", "energy_above_hull_meV_per_atom": 53, "magnetic_order": "none"}, "notes_on_the_results": {"notes": ["By Löwdin's projections in the DFT code, Au1's d orbitals hold 9.69 electrons, and dxy + dx²−y² − (dxz + dyz)/2 − dz² is 0.00, with z along the axis of Vzz; Au2's d orbitals hold 9.72 electrons, and dxy + dx²−y² − (dxz + dyz)/2 − dz² is −0.02, with z along the axis of Vzz; Au3's d orbitals hold 9.72 electrons, and dxy + dx²−y² − (dxz + dyz)/2 − dz² is 0.00, with z along the axis of Vzz. These counts move charge from anions to cations, so they compare only between sites with like neighbours, and to about 0.03 electron. A positive imbalance makes Vzz more positive, but uneven p orbitals, which aren't counted, often outweigh it.", "The gradient at Au1, Au2 and Au3 is less sure than the known error says. Those of linear gold(I) were 11 to 38% too small, and those of square-planar gold(III) up to 1.9 mm/s off, most of all where the measured one is near zero.", "At Cu1, Cu2, Cu3 and In, a coarser mesh of k-points may change the gradient by up to a quarter, or by 0.04 × 10²¹ V/m² where it is small.", "Where the asymmetry is near 1, Vzz's sign and axis say little."]}, "run_times": {"this_property": ["r²SCAN single point with electric field gradients (12 atoms, 1,080 k-points): 84 s on 16 vCPUs (Intel Xeon).", "r²SCAN single point with electric field gradients on a coarser k-mesh as a check (12 atoms, 480 k-points): 76 s on 4 vCPUs (Intel Xeon).", "r²SCAN single point (12 atoms, 480 k-points): 38 s on 16 vCPUs (Intel Xeon).", "Together these used 38 vCPU-minutes."]}}